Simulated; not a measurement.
{"property": "adsorption energy", "adsorbate": "HNEtMe", "adsorbate_name": "ethylmethylamine", "adsorbate_formula": "C3H9N", "surface": "bare RuAl(110)", "series": ["Adsorption of the secondary amines on bare RuAl(110), changing the alkyl groups", "Adsorption of HNEtMe on bare silicides and aluminides, changing the compound"], "definition": "The energy of the slab with one adsorbate, less those of the relaxed clean slab and the free adsorbate, so that a negative one means binding. It has no zero-point, thermal or spin–orbit term.", "method": "Plane-wave PAW DFT, with a dipole correction and Gaussian smearing of 0.2 eV, extrapolated to none. r²SCAN+rVV10 relaxed the slabs at a cutoff of 570 eV with a shifted 2×2 mesh, and their energies are single points with a Γ-centred 3×3 mesh. rev-vdW-DF2 and vdW-DF2 each relaxed the lowest structure and its references again, with no search of its own (so a looser form may be lower in it) and with the slab scaled to its own lattice, at 510 eV (570 for vdW-DF2). The free adsorbate is in a box, at Γ with 0.01 eV of smearing, relaxed from a conformer that the learned potential OrbMol chose. The DFT code's cutoffs are the middle of a smooth edge, and its single points have its search for lower electronic states. The slab's runs have no spin, though r²SCAN+rVV10 would lower the clean one's free energy at this smearing by 0.04 eV by making it magnetic, which is probably an artefact.", "slab": "The slab was cut from the bulk crystal, with 4 atomic layers. The lowest 2 are held at the bulk's places. Its cell has 32 Ru and 32 Al, and one adsorbate on one side, which is 1.00 per nm².", "search": "The learned potential PET-MAD with D3 and another learned potential proposed poses from 240 starts and 48 further moves. DFT took a few steps in 10 trials, and went on to relax 4. The search was for the whole molecule, and didn't look for its reactions, whose products may lie much lower. Starts were put in contact, so a barrier may lie between the gas and a structure here.", "known_errors": "Against 16 measured energies of NH₃ and small organic molecules on Cu, Ag, Au and Pt, r²SCAN+rVV10 failed our check. It missed them by 0.22 eV on average (31% of their mean), always binding too strongly, and changes between like cases by 0.22 eV (42%). The other methods' errors in the energies were 11% in rev-vdW-DF2, 34% in vdW-DF2 and 55% in RPBE (4 cases). Against the RPA on its own structures, on Cu, Ru, Mo and TiN, r²SCAN+rVV10 bound molecules more strongly by 0.42 eV on average (44%, in 38 cases), and atoms and radicals by 0.45 eV (12%, in 17). rev-vdW-DF2 did so by 21% and 13%. In 70 random cases, two searches that were at least as thorough as this one differed by over 0.05 eV in five (by up to 1.2 eV, or about 50%), and in a sixth only one of them found a minimum with the molecule whole. So a lower structure is missed in a few per cent or more. In 25 cases, 1.3 to 2 times the area moved the energy by 0.02 eV on average (1%), and 0.19 at most. On ten metallic faces two more held layers moved CO's and O's energies by 0.06 eV on average (2%), and by 0.13 at most.", "adsorption_energy_eV": {"r²SCAN+rVV10": -1.49, "rev-vdW-DF2": -1.34, "vdW-DF2": -0.93}, "agreement": "The 3 functionals agree on the sign. They span 0.56 eV, or 38% of r²SCAN+rVV10's value.", "log10_of_the_desorption_rate_per_s": {"about": "Only an estimate, which takes the binding energy for the barrier. Its prefactor of 1e16 per second is assumed, and could be off by two or three powers of ten. Each 0.1 eV of error in the energy is about another, and r²SCAN+rVV10 mostly binds too strongly, so the true rate is probably higher, and may lie outside the range. A reaction may come first.", "150 °C": {"r²SCAN+rVV10": -2, "range_over_the_functionals": [-2, 5]}, "300 °C": {"r²SCAN+rVV10": 3, "range_over_the_functionals": [3, 8]}}, "in_r²SCAN+rVV10": {"geometry": {"about": "A bond here is a distance within 0.4 Å of the sum of two covalent radii, or 0.3 Å with H.", "binding": "Its N is bonded to 1 Ru of the surface.", "bonds_to_the_surface": {"adsorbate N (which had bonds to 2 C and 1 H) to surface Ru": {"ang": [2.27], "bond_index_ICOBI": [0.3]}}, "height_of_its_lowest_N_over_the_outermost_Al_and_Ru_ang": 2.44, "its_most_changed_bonds_free_and_adsorbed_ang": {"C–N": [[1.455, 1.485], [1.452, 1.477]], "C–H": [[1.09, 1.111], [1.106, 1.099], [1.103, 1.097], [1.09, 1.094]]}, "angles_free_and_adsorbed_deg": {"at its bonded N": [[108.9, 109.5, 112.6], [107.0, 107.1, 108.7]]}, "largest_move_in_the_slab_but_for_H_ang": {"Ru": 0.16}, "shortest_distance_to_its_periodic_images_ang": 6.27}, "parts_of_the_energy_eV": {"straining_the_slab": 0.09, "straining_the_adsorbate": 0.1, "between_its_periodic_images_without_the_slab": 0.0, "joining_the_two_in_those_shapes": -1.68}, "rVV10's_term_within_the_whole_eV": -0.41, "bader_charges_e": {"net_on_the_adsorbate's_atoms": 0.08, "at_its_closest_bonds_before_and_after": {"adsorbate N (which had bonds to 2 C and 1 H)": [-1.03, -1.02], "surface Ru": [-1.84, -1.54]}}, "dipole_of_the_free_adsorbate_debye": 0.9, "work_function_clean_and_covered_eV": [4.82, 3.65], "d_band_centre_of_the_clean_site_from_the_fermi_level_eV": {"Ru": -0.92}, "other_relaxed_structures": [{"binding": "Its N is bonded to 1 Ru of the surface.", "closest_bonds": ["adsorbate N (which had bonds to 2 C and 1 H) to surface Ru, 2.28 Å"], "energy_from_the_same_zero_eV": -1.46}, {"binding": "Its N is bonded to 1 Ru of the surface.", "closest_bonds": ["adsorbate N (which had bonds to 2 C and 1 H) to surface Ru, 2.25 Å"], "energy_from_the_same_zero_eV": -1.41}, {"binding": "Its N is bonded to 1 Al of the surface.", "closest_bonds": ["adsorbate N (which had bonds to 2 C and 1 H) to surface Al, 2.17 Å"], "energy_from_the_same_zero_eV": -1.1}], "structure": {"about": "In Å, from the slab's nearest atom, with z along the outward normal.", "cell_ang": [[11.907, 0.0, 0.0], [-5.954, 8.42, 0.0], [0.0, 0.0, 27.0]], "adsorbate": ["C 0.61 0.01 3.05", "C 1.97 -0.61 3.22", "N 3.05 0.04 2.43", "C 4.35 -0.35 3.00", "H -0.08 -0.41 3.79", "H 0.16 -0.23 2.06", "H 0.63 1.09 3.17", "H 2.25 -0.56 4.28", "H 1.96 -1.67 2.94", "H 2.94 1.04 2.56", "H 4.49 -1.42 2.89", "H 5.16 0.16 2.45", "H 4.41 -0.08 4.06"], "nearest_atoms_of_the_slab": ["Ru 0.00 0.00 0.00", "Ru 2.98 0.00 0.15", "Ru 5.97 0.00 -0.03", "Al 4.46 -2.11 -0.04", "Al 1.50 -2.11 -0.04", "Al 1.49 2.11 -0.04", "Al 4.46 2.11 -0.04", "Al -1.49 -2.10 -0.01", "Al -1.49 2.10 -0.01", "Ru -2.98 0.00 0.01", "Al 7.44 2.11 -0.01"]}}, "as_the_other_functionals_relaxed_it": {"rev-vdW-DF2": {"lattice_longer_by_percent": 0.5, "bond_from_its_N_to_Ru_ang": 2.29}, "vdW-DF2": {"lattice_longer_by_percent": 2.7, "bond_from_its_N_to_Ru_ang": 2.44}}, "orbital_levels_from_the_vacuum_eV": {"about": "An empty level within 1.2 eV of the vacuum is left out.", "r²SCAN+rVV10": {"free_adsorbate": {"highest_filled": -5.27}}}, "runs_below": "They are those on the slab with its adsorbate, and any that ran out of memory. The references' had like inputs, and are left out with their warnings. The first steps were stopped after six on purpose, which the DFT code can call a failure.", "run_times": ["relaxations with a learned potential, and not DFT (77 atoms): 36 s on one shared H100.", "search for poses with the learned potential PET-MAD-S 1.6.0 and D3 (77 atoms): 626 s on 16 vCPUs (AMD EPYC).", "r²SCAN+rVV10 first steps from several poses in the DFT code, 3 runs (77 atoms): 230 to 553 s each on 8 vCPUs (AMD EPYC).", "r²SCAN+rVV10 relaxation, 3 runs (77 atoms): 47 to 288 s each on 8 vCPUs (AMD EPYC, Intel Xeon).", "r²SCAN+rVV10 single point, 4 runs (77 atoms): 233 to 1,409 s each on 8 vCPUs (AMD EPYC, Intel Xeon).", "rev-vdW-DF2 relaxation (77 atoms): 82 s on 8 vCPUs (Intel Xeon).", "rev-vdW-DF2 single point (77 atoms): 97 s on 8 vCPUs (Intel Xeon).", "vdW-DF2 relaxation (77 atoms): 579 s on 8 vCPUs (Intel Xeon).", "vdW-DF2 single point (77 atoms): 69 s on 8 vCPUs (AMD EPYC)."]}